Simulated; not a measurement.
{"formula": "MnRuIrGa", "space_group": "F-43m", "property": "magnetic ground state among collinear orders", "method": {"name": "r²SCAN", "program": "dft", "known_error": "On metals of V to Ni other than oxides and halides in our tests, it told rightly whether a magnet has a net moment or is an antiferromagnet in 82 of 96, made strong magnets' net moments 14% too large on average, and gave moments to 13 of 22 that have no magnetic order. Its competing phases and elements may have used any of our builds. Put on one zero, their energies agreed within 0.13 meV per atom in nine of ten, but about one magnetic run in fifty ended in another state."}, "notes": ["The moments are spins alone, and a site's is that within a sphere whose radius is about 0.4 of its atom's shortest bond.", "The values with spin–orbit coupling rest on a further run, with no atom moved and the spins started along c. All the others leave it out.", "Plain r²SCAN's moments in the antiferromagnetic metals that we tested were about right where the measured ones are large, but 1 to 2 μB too high where those are about 2 μB or less. Plain r²SCAN also gives moments, small or large, to many metals that have no magnetic order."], "caution": "Some of these results are doubtful; see the notes after them.", "values": {"magnetic_order": "antiferromagnetic", "kind_of_order_is_decided_in_this_method": true, "net_moment_μB_per_formula_unit": 0.0, "site_moments_μB": {"Mn": [3.45, -3.45], "Ru": [0.09, -0.09], "Ir": [0.11, -0.11]}, "with_spin_orbit": {"sizes_of_spin_moments_μB": {"Mn": 3.44}}, "without_it_on_the_same_k_points": {"sizes_of_spin_moments_μB": {"Mn": 3.45}}, "list_of_orders": [{"order": "the ground state's order (spins opposed in half of the Mn–Mn pairs at 4.24 Å and all at 6.00 Å)", "energy_meV_per_magnetic_atom": -104}, {"order": "parallel spins", "energy_meV_per_magnetic_atom": 0}, {"order": "spins opposed in 2/3 of the Mn–Mn pairs at 4.24 Å and 1/3 at 6.00 Å", "energy_meV_per_magnetic_atom": 33}, {"order": "spins opposed in 2/3 of the Mn–Mn pairs at 4.24 Å and none at 6.00 Å", "energy_meV_per_magnetic_atom": 33}]}, "structure": {"cell": {"a": 6.005}, "sites": [["Mn", "4a", 0, 0, 0], ["Ru", "4c", 0.25, 0.25, 0.25], ["Ir", "4d", 0.75, 0.75, 0.75], ["Ga", "4b", 0.5, 0.5, 0.5]], "relaxed_in": "r²SCAN", "starting_structure": "a calculated one from the Alexandria database"}, "ground_state": {"method": "r²SCAN", "program": "dft", "energy_above_hull_meV_per_atom": 0}, "notes_on_the_results": {"notes": ["By their coarse meshes of k-points, the list's energies can be several meV off.", "Spins are opposed in half of the Mn–Mn pairs at 4.25 Å and in all at 6.01 Å. The spins form alternating (111) layers, 3.5 Å apart.", "This is the lowest state found from four collinear starts. The list's distances and energies, per Mn, are from rougher runs with fewer k-points, on the structure relaxed from parallel spins. With the two compared states relaxed and with the full k-points, this state lies 103 meV per Mn below parallel spins."]}}